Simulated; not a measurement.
{"formula": "ZnAlON", "space_group": "Pca2_1", "property": "lattice thermal conductivity", "of": {"temperature_K": 600}, "method": {"name": "the phonons' Boltzmann equation with three-phonon, four-phonon and isotope scattering, and wave-like tunnelling between branches, on forces from r²SCAN", "program": "The DFT code, phono3py 4.13 and FourPhonon 1.3, with our own scripts for the force constants", "known_error": "In our test of r²SCAN near 300 K on 44 crystals that are bonded in three dimensions, it lay typically 13% above single crystals' measured values and 50% above polycrystals', and one in ten was off by a factor of 2."}, "notes": ["The crystal is taken as perfectly ordered, and any mixing of its elements on one kind of site, as in a solid solution, would usually lower the conductivity, and greatly if their masses differ widely.", "The conductivity is a mean over directions, for the perfect lattice as it is at 0 K, whether or not that survives to this temperature.", "The force constants were fitted to the forces in 86 randomly displaced supercells, with Born charges found by perturbation theory with r²SCAN.", "The strongest bonds set the cubic forces' share, which says little of a loosely held atom.", "The carriers' medians are weighted by the heat that each mode carries, and that of the free path needn't be the product of the other two. These medians follow whichever modes still carry the heat, so more scattering can raise them.", "Branches are counted from the lowest at each wavevector.", "The phonons' mesh has 441 wavevectors, and a listed mode's share of the heat is that of all its equivalent wavevectors together. The modes nearest Γ also stand for the longer waves that the mesh misses, so their shares, and those of the lowest frequencies, depend on the mesh.", "Tunnelling between branches is in the conductivity, and is left out of the shares of the heat and of the medians.", "The grains' walls are taken to scatter every phonon. The values by axis within one grain have the bulk crystal's tunnelling.", "Wavevectors q are in the reciprocal axes of the conventional cell.", "The remaining notes are on the crystal's structure and ground state.", "The gap in r²SCAN is typically 20 to 30% too narrow, by our tests."], "structure": {"cell": {"a": 5.477, "b": 6.311, "c": 5.097}, "sites": [["Zn", "4a", 0.0759, 0.1397, 0], ["Al", "4a", 0.0864, 0.6173, 0.0008], ["O", "4a", 0.0664, 0.1388, 0.4019], ["N", "4a", 0.0964, 0.6099, 0.3679]], "relaxed_in": "r²SCAN", "starting_structure": "a calculated one from the Open Quantum Materials Database"}, "values": {"conductivity_W_per_m_K": 12, "conductivity_by_axis_W_per_m_K": {"a": 12, "b": 10, "c": 14}, "isotopically_pure_conductivity_W_per_m_K": 13, "conductivity_in_100_nm_grains_W_per_m_K": 6.2, "conductivity_by_axis_within_one_100_nm_grain_W_per_m_K": {"a": 5.9, "b": 5.2, "c": 7.5}, "frequency_below_which_heat_is_carried_in_100_nm_grains_cm-1": {"50%": 94, "90%": 325}, "percent_of_heat_by_the_lowest_three_branches_in_100_nm_grains": 65, "lattice_thermal_diffusivity_mm2_per_s": 3.6, "isochoric_heat_capacity_MJ_per_m3_K": 3.39, "heat_carriers": {"median_free_path_nm": 110, "median_speed_km_per_s": 3.8, "median_lifetime_ps": 22, "percent_of_heat_capacity_that_carries_half_the_heat": 0.36}, "frequency_below_which_heat_is_carried_cm-1": {"50%": 68, "90%": 234}, "percent_of_heat_by_frequency_cm-1": {"0 to 50": 32, "50 to 100": 43, "100 to 150": 12, "150 to 200": 3, "200 to 250": 2, "250 to 300": 3, "300 to 350": 1, "over 350": 4}, "percent_of_heat_by_branch": {"1": 33, "2": 31, "3": 19, "4": 1, "5": 1, "6": 1, "7 to 48": 15}, "modes_that_carry_the_most_heat": [{"branch": 2, "at": "q = (0, 0, 1/9)", "equivalent_wavevectors": 2, "frequency_cm-1": 29, "speed_km_per_s": 3.9, "lifetime_ps": 210, "percent_of_heat": 4.7}, {"branch": 1, "at": "q = (0, 0, 1/9)", "equivalent_wavevectors": 2, "frequency_cm-1": 28, "speed_km_per_s": 3.8, "lifetime_ps": 180, "percent_of_heat": 3.7}, {"branch": 1, "at": "q = (1/7, 0, 0)", "equivalent_wavevectors": 2, "frequency_cm-1": 35, "speed_km_per_s": 3.9, "lifetime_ps": 120, "percent_of_heat": 3.5}, {"branch": 1, "at": "q = (1/7, 0, 1/9)", "equivalent_wavevectors": 4, "frequency_cm-1": 45, "speed_km_per_s": 3.9, "lifetime_ps": 77, "percent_of_heat": 3.4}, {"branch": 2, "at": "q = (0, 1/7, 0)", "equivalent_wavevectors": 2, "frequency_cm-1": 30, "speed_km_per_s": 4.0, "lifetime_ps": 140, "percent_of_heat": 3.3}, {"branch": 1, "at": "q = (0, 1/7, 1/9)", "equivalent_wavevectors": 4, "frequency_cm-1": 42, "speed_km_per_s": 3.9, "lifetime_ps": 79, "percent_of_heat": 3.2}, {"branch": 3, "at": "q = (1/7, 0, 0)", "equivalent_wavevectors": 2, "frequency_cm-1": 68, "speed_km_per_s": 7.3, "lifetime_ps": 30, "percent_of_heat": 3.0}, {"branch": 3, "at": "q = (0, 1/7, 0)", "equivalent_wavevectors": 2, "frequency_cm-1": 60, "speed_km_per_s": 7.7, "lifetime_ps": 28, "percent_of_heat": 2.6}], "heat_capacity_weighted_anharmonic_linewidth_percent_of_frequency": 1.8, "cubic_forces_at_classical_thermal_displacements_percent_of_harmonic": 21, "four_phonon_percent_of_heat_carrying_phonons_scattering": 10, "tunnelling_percent_of_conductivity": 3}, "ground_state": {"method": "r²SCAN", "program": "dft", "energy_above_hull_meV_per_atom": 9, "magnetic_order": "none"}, "notes_on_the_results": {"notes": ["The conductivity would be 12% higher without four-phonon scattering, and unchanged in the relaxation-time approximation.", "Our own correction for the longest sound waves, which phono3py's mesh samples poorly, gives 19% of the conductivity.", "Tunnelling isn't calculated again for the mean values without four-phonon scattering, with one isotope of each element and in grains, but is held at 0.39 W/(m K).", "By the fitted force constants, the lowest optical mode at Γ is 126 cm⁻¹, moving the atoms mostly along b, with 75% of its kinetic energy on Zn and 11% on Al; and the lowest mode of the waves that double the cell, at q = (0, 1/2, 0), is 92 cm⁻¹, moving the atoms mostly along c, with 88% of its kinetic energy on Zn.", "A separate calculation of its harmonic spectrum, by frozen waves, found no imaginary mode at its own wavevectors.", "The remaining notes are on the crystal's structure and ground state.", "The crystal lies 9 meV per atom above another structure of this formula, one from OQMD in space group Pmc2_1."]}, "run_times": {"this_property": ["Drawing of randomly displaced supercells: 2 s on 4 vCPUs (Intel Xeon).", "r²SCAN single point, 26 runs: from 16 s (64 atoms, 3 k-points) to 24 s (48 atoms, 9 k-points) on 4 vCPUs (AMD EPYC), summing to 8.8 min.", "r²SCAN single point, 64 runs: from 8 s (80 atoms, 4 k-points) to 20 s (80 atoms, 2×2×2 k-mesh) on 16 vCPUs (AMD EPYC), summing to 13 min.", "r²SCAN DFPT permittivity and Born charges with their ground state (16 atoms, 96 k-points, further k-points of its own for the field's response): 17 s on 16 vCPUs (AMD EPYC).", "phono3py and FourPhonon, phonon Boltzmann transport with three-phonon scattering and randomly sampled four-phonon processes, after a fit of force constants to given forces (16 atoms, 441 three-phonon q-points): 3.2 min on 16 vCPUs (AMD EPYC).", "Together these used 4.9 vCPU-hours."]}}